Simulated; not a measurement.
{"formula": "Ba4Au3Br", "space_group": "Cmmm", "property": "orbital make-up of the electronic states", "method": {"name": "r²SCAN, with Löwdin's projections of the states", "program": "our DFT code", "known_error": "In our tests on 61 crystals, our DFT code and VASP agreed within 0.05 eV on a centre and 1 point on a share nine times in ten, but another choice of orbitals often changes a share by 10 to 60% of itself, and typically moves a centre by 0.1 eV, or by 0.3 for an early metal's d and 0.7 for a metal's p."}, "notes": ["Our DFT code projects the states on free atoms' orbitals, made orthogonal by Löwdin's method, and our own script averages over energy, so counts and shares are approximate.", "A shell's centre is the mean energy of the middle 80% of its filled states, over all its element's atoms, and its marks are the means around their 10% and 90% points. Its count includes its share of the bonds, so a formally empty shell has one too.", "Energies are from the Fermi level, and states are counted down to −12 eV, or −17 for Ba 5p and Br 4p. A shell may have gaps between its marks, so its centre is a mean and needn't be a level. Weight in a distant band can pull a mark far out, and the centre too.", "Densities of states are of both spins, and are converged to about 5%, except beside narrow peaks and in dips. Those at the Fermi level are averaged over about 0.1 eV, so beside a steep edge they take in its tail.", "The rest of the states lies in shells that aren't named, such as most elements' outer s, or in no orbital, as between the atoms. Most metals' empty p shells aren't projected on, so their neighbours' counts and shares take in part of that weight.", "The empty d shell of Ba is projected on for the shares, and not for the counts.", "The d shell of Ba is wide enough to take in part of the neighbours' states, so its weight at the Fermi level can be too high.", "These states are calculated without spin–orbit coupling, which would split Au 5d, Ba 5p and Br 4p."], "structure": {"cell": {"a": 9.61, "b": 13.455, "c": 4.68}, "sites": [["Ba", "4g", 0.2632, 0, 0], ["Ba", "4j", 0, 0.2578, 0.5], ["Au", "2c", 0.5, 0, 0.5], ["Au", "4e", 0.25, 0.25, 0], ["Br", "2d", 0, 0, 0.5]], "relaxed_in": "r²SCAN", "starting_structure": "a calculated one from the Alexandria database"}, "values": {"filled_shells": {"Ba 5p": {"electrons_per_atom": 6.0, "centre_eV": -14.47, "lower_mark_eV": -14.7, "upper_mark_eV": -14.3}, "Au 5d": {"electrons_per_atom": 9.9, "centre_eV": -4.72, "lower_mark_eV": -5.0, "upper_mark_eV": -4.5}, "Br 4p": {"electrons_per_atom": 5.8, "centre_eV": -5.55, "lower_mark_eV": -5.7, "upper_mark_eV": -5.1}}, "states_at_the_fermi_level_per_eV_per_atom": 0.31, "mean_states_per_eV_per_atom_in_ranges_from_the_fermi_level": {"−1.5 to 0 eV": 0.33, "−0.3 to 0 eV": 0.54, "0 to 0.3 eV": 0.48, "0 to 1.5 eV": 1.02}, "shares_at_the_fermi_level_percent": {"Ba 5d": 62, "Au 5d": 1, "Br 4p": 1, "the rest": 36}, "states_at_the_fermi_level_per_eV_per_atom_of_its_element": {"Ba 5d": 0.38, "Au 5d": 0.012, "Br 4p": 0.03}}, "ground_state": {"method": "r²SCAN", "program": "our DFT code", "energy_above_hull_meV_per_atom": 14, "magnetic_order": "none"}, "notes_on_the_results": {"notes": ["Within 1.5 eV of the Fermi level the density of states, per eV and atom and averaged over about 0.1 eV, is highest (1.40) at +0.65 eV. Unaveraged, it is under 0.002, as in a gap or a very light band, from about −3.10 to −1.15 eV."]}, "run_times": {"this_property": ["Our DFT code, r²SCAN single point with density of states, 2 runs (8 atoms, 200 k-points, 1,134-point k-mesh for the density of states): 19 to 40 s each on 16 vCPUs.", "Of these, the runs added for the analysis of the shells (methods run: r²SCAN) used 11 vCPU-minutes.", "Of these, the runs added for the analysis of the Fermi level (methods run: r²SCAN) used 5.1 vCPU-minutes.", "A calculation may also rest on runs that weren't added for it."]}}